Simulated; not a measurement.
{"formula": "ThTc4Ge2", "space_group": "Cmmm", "property": "optical response and colour of a metal", "method": {"name": "r²SCAN", "program": "dft", "known_error": "In our tests on 21 metals, its reflectance near 633 nm missed the measured one by 4 percentage points in the median, but by 19 to 28 in copper, TiN and AuAl₂, and in an earlier test by 38 in VN."}, "notes": ["The spectrum is that of independent particles, without local fields or spin–orbit coupling. The free electrons' damping isn't calculated, but taken as 0.1 eV. The transitions between bands are smeared by 0.1 eV, and their lifetimes, which would smooth peaks and dips, are left out.", "A reflectance is a flat surface's at normal incidence, and the colour is that of its mirror reflection in daylight. They and ε are means over polarisations. The film is free-standing and has that mean ε, and the sunlight is AM1.5G. The sphere is far smaller than the wavelength, and a value for a range is a mean over photon energy.", "The lowest plasmon is taken as the first energy at which ε₁ rises through zero with an ε₂ under 2, or under 5 if that zero is sharp. The strongest peak of energy loss can lie far higher. Over 8 eV ε₁ often grazes zero, so the plasmon can be many eV wide, and another zero could have counted. Its energy hasn't been tested against measurement."], "structure": {"cell": {"a": 4.182, "b": 14.1, "c": 4.131}, "sites": [["Th", "2a", 0, 0, 0], ["Tc", "4i", 0, 0.3013, 0], ["Tc", "4j", 0, 0.1942, 0.5], ["Ge", "4j", 0, 0.41, 0.5]], "relaxed_in": "r²SCAN", "starting_structure": "a calculated one from the Open Quantum Materials Database"}, "values": {"unscreened_plasma_energy_of_free_electrons_eV": 3.04, "least_unscreened_plasma_energy_over_polarisations_eV": 1.92, "polarisation_of_plasmon_and_onset": "along a", "lowest_plasmon_eV": 15.71, "interband_onset_eV": null, "reflectance_percent": {"450 nm": 58, "550 nm": 55, "633 nm": 54, "650 nm": 54}, "permittivity_at_633_nm": {"ε1": 21, "ε2": 26}, "interband_ε2": {"0.5 eV": 37, "0.75 eV": 32, "1 eV": 18, "1.25 eV": 17, "1.5 eV": 22, "2 eV": 27, "3 eV": 32, "5 eV": 13}, "colour_CIELAB": {"L*": 79, "a*": 0, "b*": -3, "C*": 3}, "sunlight_absorbed_by_an_opaque_piece_percent": 45, "daylight_through_a_10_nm_film_percent": 14, "width_of_hyperbolic_range_eV": 0.0, "absorption_of_a_small_sphere_in_water_um2_per_um3": {"400 to 700 nm": 6.4, "700 to 1350 nm": 2.9}, "mean_interband_ε2_from_800_to_2500_nm": 24}, "ground_state": {"method": "r²SCAN", "program": "dft", "energy_above_hull_meV_per_atom": 0, "magnetic_order": "none"}, "notes_on_the_results": {"notes": ["The free electrons' plasma energy is 3.04 eV (3.5 along a, 1.9 along b and 3.5 along c). The plasmon is given for light polarised along a, where the crystal conducts best. That polarisation's ε₁ first rises through zero at 0.42 eV, but with an ε₂ of 50 that is too damped to count as a plasmon. The lowest zero that is sharp, or has little loss, is the plasmon at 15.71 eV.", "Up to 8 eV, the mean ε₂ of the transitions between bands has local peaks of 38 at 0.6 eV and 33 at 2.7 eV. For light polarised along a, the ε₂ of the transitions between bands is already over 1 at 0.3 eV, the lowest energy that is looked at, so no onset is given. A clear window, in which it stays under 1 just above the plasmon, is looked for only where the plasmon lies under 5 eV.", "Between 0.5 and 5 eV, a small sphere of it in water absorbs with its most prominent peak at 1.04 eV, where its cross-section for each volume is 3.7 μm² per μm³ and ε is 5.2 + 17i for the polarisation that absorbs most. By 5 eV that cross-section has risen further, to 41. The sphere's plasmon needs ε₁ near −3.5 and a small ε₂.", "From 0.3 eV, the lowest energy that is looked at, to 0.96 eV, ε₁ is negative for one polarisation and positive for another, and that is the widest of several such stretches. But to count as hyperbolic it has to be larger in size than ε₂ in both, and no such range is 0.05 eV wide. Within that stretch it comes nearest at 0.36 eV, where ε is −22 + 53i along a, 9.1 + 24i along b and −24 + 67i along c."]}, "run_times": {"this_property": ["r²SCAN single point with independent-particle optics (7 atoms, 512 k-points, 256-point k-mesh for the optics, 120 bands, k·p interpolation between the k-points): 3.0 min on 4 vCPUs (Intel Xeon)."]}}